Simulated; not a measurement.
{"material": "amorphous Ti₀.₈Al₀.₂O₁.₉ on GaAs", "family": "amorphous insulators on silicon, germanium and other cubic channels", "design": {"channel": "GaAs", "host": "Ti", "guest": "Al", "share": 0.2, "nitrogen": 0}, "what": "one cell of amorphous Ti₀.₈Al₀.₂O₁.₉", "formula": "Al8Ti32O76", "method": "Quenched from the melt with the learned potential PET-MAD, which also gave the vibrations, and relaxed with its cell in r²SCAN (our DFT code). The gap with vibrations is from one snapshot, so its difference from the gap at rest is noisy. A gap is at Γ. It passes over one filled level for every 20 anions, and up to as many empty ones that are spread over fewer than ten atoms. The number of empty levels that are passed over is 3 in r²SCAN, 3 in HSE06, and in dielectric-dependent PBE0 3 at rest and 4 in the snapshot. So those four gaps may not all end on the same level. With 3 empty levels passed over in each, and the same filled ones, the gaps would be 3.34, 4.57, 5.30 and 4.98 eV. Our DFT code is version 0.2.0, and VASP is version 6.6.1, in our patched build r10. PET-MAD gives forces in two ways, as the gradient of its energy and by a quicker direct prediction, which needn't agree with it. This cell was quenched with the gradient, and the glasses in the method's own check against measurements with the direct forces. The optical permittivity is from r²SCAN in VASP.", "check_against_measurements": {"summary": "This method failed its check, against internal photoemission from one group on 12 channels and photoemission from seven groups on silicon. Between channels, a change in the insulator's conduction edge over the channel's valence edge was 0.68 eV off (root mean square), where 0.5 was allowed and predicting no change gives 0.70. A change of insulator was 0.69 eV off for electrons, against 0.64, and 0.87 for holes, against 0.92. Without silica, both were about twice as far off as predicting no change. Against internal photoemission, the conduction edges of insulators other than silica lay 0.5 eV too low on silicon, on average, and 0.5 eV too high on germanium. Barriers for holes were 0.7 eV too high on average, and Al₂O₃'s and HfO₂'s on silicon 0.9 to 2.3 eV too high. Nine of the alloy channels weren't compared, SiGe among them. The channel's gap, which the barrier for electrons subtracts, is unchecked, as are the density, the permittivity and the bonds.", "properties": {}}, "caveats": ["By our own rule, a cell is partly crystallised if its cations' strongest Bragg peak is over half a perfect crystal's. Glassy ones have 0.15 to 0.4 of it, and some lie between.", "The hybrid's gaps of these glasses can miss those of real films by about 2 eV either way. Silica's is 9.9 eV against a measured 8.9 (Afanas'ev and Stesmans, 2000)."], "quench_ps": 13.8, "partly_crystallised": false, "density_g_cm3": 3.129, "optical_permittivity_zz": 4.07, "gap_ev": {"r2scan": 3.338, "hse06": 4.569, "dielectric_dependent_pbe0": 5.297, "dielectric_dependent_pbe0_with_vibrations": 5.043}, "cations": {"Al": {"anions_around": 4.625, "median_bond_angstrom": 1.811}, "Ti": {"anions_around": 5.188, "median_bond_angstrom": 1.902}}, "largest_force_left_ev_angstrom": 0.042, "structure_from_learned_potential": {"lattice_angstrom": [[11.818, 0.0, 0.0], [0.0, 11.818, 0.0], [0.0, 0.0, 11.818]], "sites_fractional": [["O", 0.8065, 0.1049, 0.2239], ["O", 0.4756, 0.6004, 0.852], ["O", 0.1488, 0.3031, 0.1505], ["O", 0.3058, 0.8774, 0.8136], ["O", 0.715, 0.0483, 0.9161], ["O", 0.2071, 0.8812, 0.3066], ["O", 0.5399, 0.3228, 0.6676], ["Ti", 0.8227, 0.7682, 0.7097], ["O", 0.6618, 0.4428, 0.8114], ["O", 0.472, 0.7628, 0.6717], ["O", 0.0067, 0.5528, 0.9362], ["O", 0.0572, 0.0736, 0.8599], ["O", 0.5093, 0.5519, 0.5885], ["O", 0.4583, 0.034, 0.6967], ["Ti", 0.771, 0.7639, 0.3623], ["O", 0.8935, 0.8234, 0.5874], ["Ti", 0.1995, 0.9354, 0.447], ["Ti", 0.952, 0.6926, 0.9305], ["O", 0.1191, 0.8838, 0.6992], ["O", 0.8914, 0.7256, 0.0781], ["O", 0.4409, 0.9092, 0.138], ["Ti", 0.1091, 0.3444, 0.2995], ["Ti", 0.4169, 0.0665, 0.0922], ["Ti", 0.5809, 0.5853, 0.2304], ["Ti", 0.3718, 0.4824, 0.3773], ["O", 0.645, 0.5102, 0.3801], ["Ti", 0.5285, 0.1722, 0.6295], ["O", 0.7279, 0.4438, 0.5854], ["O", 0.5845, 0.0552, 0.1018], ["Al", 0.0262, 0.4559, 0.8259], ["Ti", 0.8772, 0.4348, 0.5996], ["Ti", 0.29, 0.352, 0.1259], ["O", 0.1148, 0.6157, 0.4908], ["O", 0.807, 0.1012, 0.4978], ["O", 0.9769, 0.24, 0.3029], ["O", 0.5156, 0.6441, 0.1022], ["Al", 0.4252, 0.3945, 0.594], ["O", 0.7203, 0.5668, 0.1663], ["O", 0.8908, 0.2689, 0.5918], ["O", 0.2668, 0.0734, 0.438], ["Ti", 0.518, 0.4029, 0.8221], ["O", 0.1043, 0.4818, 0.6992], ["Al", 0.2539, 0.819, 0.6816], ["O", 0.9071, 0.5775, 0.5533], ["O", 0.1519, 0.1273, 0.6408], ["Al", 0.8208, 0.1566, 0.6628], ["O", 0.5172, 0.4403, 0.9861], ["O", 0.7135, 0.6453, 0.6902], ["O", 0.6985, 0.8716, 0.7217], ["Ti", 0.2231, 0.813, 0.9419], ["Ti", 0.2352, 0.1915, 0.5279], ["Ti", 0.5854, 0.9039, 0.1662], ["Al", 0.4286, 0.6183, 0.709], ["O", 0.2936, 0.0867, 0.1805], ["O", 0.9321, 0.4059, 0.4443], ["O", 0.6708, 0.8375, 0.0347], ["O", 0.5764, 0.1537, 0.4883], ["Ti", 0.9827, 0.5683, 0.4153], ["O", 0.3096, 0.4733, 0.0422], ["O", 0.6006, 0.9346, 0.5314], ["Ti", 0.1925, 0.5575, 0.6056], ["Ti", 0.0673, 0.0235, 0.7168], ["O", 0.3788, 0.0601, 0.9492], ["O", 0.6737, 0.149, 0.706], ["O", 0.5459, 0.2548, 0.8802], ["O", 0.8871, 0.4444, 0.7612], ["Ti", 0.4172, 0.5881, 0.9949], ["Al", 0.9447, 0.1397, 0.1895], ["O", 0.2759, 0.6664, 0.6879], ["O", 0.6044, 0.9804, 0.3022], ["O", 0.6881, 0.7093, 0.4741], ["O", 0.085, 0.7657, 0.9075], ["O", 0.5369, 0.4327, 0.2064], ["Ti", 0.6516, 0.5699, 0.5355], ["O", 0.8977, 0.6782, 0.3461], ["Al", 0.6897, 0.1497, 0.1547], ["O", 0.5401, 0.9042, 0.8466], ["Ti", 0.8758, 0.2572, 0.4277], ["O", 0.2829, 0.8573, 0.5437], ["O", 0.7994, 0.9122, 0.4009], ["Ti", 0.9032, 0.9592, 0.5172], ["O", 0.3667, 0.2469, 0.5881], ["O", 0.198, 0.9082, 0.0533], ["O", 0.1625, 0.293, 0.438], ["O", 0.9084, 0.6576, 0.7763], ["O", 0.6001, 0.2452, 0.2274], ["Ti", 0.6639, 0.0266, 0.4334], ["O", 0.3908, 0.4572, 0.7309], ["O", 0.9156, 0.0369, 0.6668], ["Ti", 0.9799, 0.2003, 0.9079], ["O", 0.305, 0.478, 0.5234], ["Ti", 0.7466, 0.6921, 0.0788], ["O", 0.9439, 0.1917, 0.0514], ["O", 0.31, 0.6986, 0.9869], ["O", 0.7583, 0.6209, 0.9381], ["O", 0.6937, 0.2465, 0.0337], ["O", 0.7405, 0.2992, 0.3864], ["Ti", 0.1828, 0.9784, 0.188], ["Ti", 0.5531, 0.3214, 0.0739], ["Ti", 0.6031, 0.357, 0.3428], ["Ti", 0.6964, 0.8996, 0.889], ["O", 0.8386, 0.8321, 0.8635], ["Al", 0.4139, 0.9814, 0.8328], ["O", 0.059, 0.3223, 0.8765], ["O", 0.4751, 0.375, 0.4353], ["O", 0.0449, 0.9693, 0.4732], ["O", 0.6697, 0.7631, 0.2376], ["O", 0.4395, 0.6018, 0.3271], ["O", 0.8435, 0.2104, 0.8166], ["Ti", 0.5504, 0.8882, 0.6735], ["Ti", 0.6943, 0.1911, 0.8747], ["O", 0.4153, 0.2492, 0.0897], ["O", 0.0479, 0.0365, 0.2041], ["Ti", 0.7707, 0.55, 0.8022], ["O", 0.2864, 0.4041, 0.2745], ["O", 0.0639, 0.4864, 0.3006]]}, "structure_after_r2scan": {"lattice_angstrom": [[11.63, 0.271, 0.165], [0.271, 11.397, -0.055], [0.165, -0.055, 11.873]], "sites_fractional": [["O", 0.8044, 0.1105, 0.2202], ["O", 0.4814, 0.5904, 0.8392], ["O", 0.1675, 0.3089, 0.1642], ["O", 0.3009, 0.9185, 0.7992], ["O", 0.7013, 0.0591, 0.9231], ["O", 0.2247, 0.8634, 0.2885], ["O", 0.5575, 0.3272, 0.6461], ["Ti", 0.8192, 0.7596, 0.7169], ["O", 0.6716, 0.3929, 0.8326], ["O", 0.4518, 0.7766, 0.6739], ["O", 0.0279, 0.5509, 0.9314], ["O", 0.0747, 0.0524, 0.8654], ["O", 0.5178, 0.5494, 0.5894], ["O", 0.4705, 0.0468, 0.7038], ["Ti", 0.7387, 0.7731, 0.3564], ["O", 0.9089, 0.8088, 0.6012], ["Ti", 0.2182, 0.9242, 0.4285], ["Ti", 0.9393, 0.6825, 0.9354], ["O", 0.1325, 0.8488, 0.7254], ["O", 0.8615, 0.6876, 0.082], ["O", 0.4386, 0.9236, 0.1548], ["Ti", 0.1085, 0.3495, 0.3054], ["Ti", 0.4133, 0.0998, 0.1071], ["Ti", 0.5148, 0.6211, 0.2123], ["Ti", 0.3747, 0.4936, 0.3701], ["O", 0.6619, 0.4881, 0.4114], ["Ti", 0.5512, 0.1725, 0.6189], ["O", 0.7497, 0.4472, 0.6332], ["O", 0.5835, 0.0726, 0.1354], ["Al", 0.037, 0.4467, 0.8245], ["Ti", 0.9132, 0.4362, 0.6115], ["Ti", 0.2994, 0.3842, 0.1445], ["O", 0.0998, 0.6216, 0.4789], ["O", 0.8335, 0.0974, 0.5027], ["O", 0.9968, 0.2217, 0.3054], ["O", 0.4493, 0.6717, 0.087], ["Al", 0.4285, 0.3945, 0.5838], ["O", 0.6414, 0.5274, 0.131], ["O", 0.916, 0.2664, 0.6065], ["O", 0.2972, 0.0589, 0.4283], ["Ti", 0.51, 0.392, 0.8169], ["O", 0.0812, 0.4781, 0.6785], ["Al", 0.2876, 0.8164, 0.6781], ["O", 0.8707, 0.5738, 0.5328], ["O", 0.175, 0.1044, 0.6359], ["Al", 0.8439, 0.1546, 0.6779], ["O", 0.4894, 0.4313, 0.9765], ["O", 0.7006, 0.652, 0.7001], ["O", 0.7019, 0.8893, 0.7226], ["Ti", 0.1884, 0.8351, 0.9037], ["Ti", 0.2557, 0.1777, 0.5224], ["Ti", 0.5834, 0.9103, 0.1687], ["Al", 0.4296, 0.6149, 0.7018], ["O", 0.2767, 0.0918, 0.1807], ["O", 0.9781, 0.3986, 0.461], ["O", 0.6595, 0.8337, 0.0355], ["O", 0.6085, 0.1822, 0.4645], ["Ti", 0.9688, 0.5728, 0.4028], ["O", 0.2834, 0.4932, 0.0378], ["O", 0.6073, 0.978, 0.5454], ["Ti", 0.1818, 0.5639, 0.5924], ["Ti", 0.0925, 0.0049, 0.7215], ["O", 0.3897, 0.084, 0.9629], ["O", 0.6923, 0.1543, 0.7022], ["O", 0.5297, 0.2349, 0.8466], ["O", 0.895, 0.4258, 0.7774], ["Ti", 0.3822, 0.5965, 0.9678], ["Al", 0.95, 0.1309, 0.1901], ["O", 0.2767, 0.6561, 0.6775], ["O", 0.6354, 0.9356, 0.3175], ["O", 0.6727, 0.7194, 0.4781], ["O", 0.0447, 0.7899, 0.9382], ["O", 0.4551, 0.4637, 0.2148], ["Ti", 0.6721, 0.5672, 0.5454], ["O", 0.8678, 0.6816, 0.3356], ["Al", 0.6917, 0.1743, 0.151], ["O", 0.5324, 0.9025, 0.848], ["Ti", 0.9128, 0.2436, 0.4434], ["O", 0.2808, 0.8406, 0.5344], ["O", 0.8131, 0.9045, 0.4174], ["Ti", 0.9226, 0.9441, 0.5261], ["O", 0.3858, 0.2378, 0.5811], ["O", 0.2226, 0.9053, 0.0298], ["O", 0.177, 0.2792, 0.4356], ["O", 0.9009, 0.6381, 0.7787], ["O", 0.6239, 0.292, 0.2364], ["Ti", 0.6913, 0.0289, 0.4309], ["O", 0.3868, 0.4444, 0.7263], ["O", 0.9403, 0.0271, 0.6725], ["Ti", 0.9929, 0.1907, 0.9119], ["O", 0.3017, 0.4798, 0.52], ["Ti", 0.7163, 0.6694, 0.0661], ["O", 0.9547, 0.1953, 0.0564], ["O", 0.2778, 0.7001, 0.9104], ["O", 0.7334, 0.6019, 0.9289], ["O", 0.6741, 0.2687, 0.0314], ["O", 0.784, 0.2979, 0.3979], ["Ti", 0.1911, 0.9626, 0.1716], ["Ti", 0.5649, 0.3859, 0.1007], ["Ti", 0.6284, 0.3337, 0.3841], ["Ti", 0.6875, 0.9079, 0.8928], ["O", 0.8266, 0.8209, 0.8699], ["Al", 0.4127, 0.0048, 0.8409], ["O", 0.0788, 0.3074, 0.8692], ["O", 0.4724, 0.3779, 0.4304], ["O", 0.0627, 0.9568, 0.4687], ["O", 0.6375, 0.7327, 0.2246], ["O", 0.4265, 0.6378, 0.3437], ["O", 0.8559, 0.1981, 0.8273], ["Ti", 0.5525, 0.8973, 0.6792], ["Ti", 0.6869, 0.213, 0.8692], ["O", 0.4216, 0.269, 0.1209], ["O", 0.0452, 0.0089, 0.1898], ["Ti", 0.7602, 0.5217, 0.79], ["O", 0.2527, 0.4457, 0.2927], ["O", 0.0265, 0.4869, 0.2809]]}, "run_times": ["r²SCAN and HSE06 on the channel's crystal in our DFT code (8 atoms): 46 s on 16 vCPUs (Intel Xeon).", "melt and quench of the insulator on the channel with PET-MAD, 10 runs (245 atoms): 819 to 1,539 s each on 16 vCPUs (AMD EPYC, Intel Xeon).", "r²SCAN relaxation of the stack in our DFT code, 10 runs (245 atoms): 288 to 1,048 s each on 16 vCPUs (AMD EPYC, Intel Xeon).", "melt, quench and vibrations of the glass with PET-MAD, on its energy's gradient, 6 runs (116 atoms): 3,878 to 4,154 s each on 4 vCPUs (AMD EPYC).", "r²SCAN relaxation of the glass in our DFT code, 6 runs (116 atoms): 166 to 371 s each on 16 vCPUs (AMD EPYC).", "levels of the glass in our DFT code, once with HSE06 and twice with dielectric-dependent PBE0, 6 runs (116 atoms): 384 to 989 s each on 16 vCPUs (AMD EPYC, Intel Xeon)."]}